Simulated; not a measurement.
{"series": "on α-cristobalite SiO₂(101) with 4.9 single silanols per nm²: first SiH₃(NiPr₂) binds at O–H and loses NiPr₂ as HNiPr₂; and in this step a molecule puts one oxygen into the grafted atom's bond to H", "what_changes": "the molecule", "about": "These values are gathered from the members' own records, and the series may have further members that aren't given here. A pair of members is compared in the methods that have both. The methods disagree on it if two put it in opposite orders, each by more than any stated margin, and it's otherwise too close to tell if one is within that margin. Signs are counted likewise. A percentage is null where the mean size is within the margin. Agreement between methods doesn't show that they're right.", "quantities": [{"quantity": "the barrier from the lowest earlier minimum on the surface to the saddle, in eV", "methods_and_checks": ["Plane-wave PAW DFT on slabs in the DFT code, with no zero-point terms. A learned potential proposed the structures, r²SCAN+rVV10 converged them, and any other method is a single point on those. This sort of step hasn't been checked against measurements. Where 17 of our saddles' energies from the gas were set against experiments, mostly for small molecules on silicon and metals, r²SCAN+rVV10 was off by 0.38 eV on average (70% of their mean size), and too low in 16. On the same structures the error was 0.30 eV (55%) in rev-vdW-DF2, 0.28 eV (51%) in RPBE. RPBE has no dispersion term, so can put a state that dispersion binds, as it does a large adsorbed molecule, far too high. The methods' agreement is therefore also counted without it. A value “on a cluster” is a hybrid's on the slab, corrected to the named method on a cluster that is cut from it, and so isn't independent of that hybrid's."], "members": [{"member": "H₂O₂", "r²SCAN+rVV10": 0.68, "HSE06-D3(BJ)": 1.11, "rev-vdW-DF2": 0.55, "RPBE": 0.72, "ωB97M-V": 1.45}, {"member": "N₂O", "r²SCAN+rVV10": 2.05, "CCSD(T) on a cluster": 2.17, "HSE06-D3(BJ)": 2.2, "rev-vdW-DF2": 1.9, "RPBE": 1.97, "ωB97M-V": 2.13}], "agreement": {"margin": 0.03, "all methods but RPBE and CCSD(T) on a cluster": {"on_each_member's_sign": {"agree": 2, "disagree": 0}, "on_each_pair's_order": {"agree": 1, "disagree": 0}}, "all methods": {"on_each_member's_sign": {"agree": 2, "disagree": 0}, "on_each_pair's_order": {"agree": 1, "disagree": 0}}, "HSE06-D3(BJ) against r²SCAN+rVV10": {"on_each_member's_sign": {"agree": 2, "disagree": 0}, "on_each_pair's_order": {"agree": 1, "disagree": 0}, "mean_difference": 0.29, "mean_absolute_difference_as_percent_of_the_mean_size": 21.2, "mean_absolute_difference_in_changes_between_members_as_percent_of_their_mean_size": 20.4}, "rev-vdW-DF2 against r²SCAN+rVV10": {"on_each_member's_sign": {"agree": 2, "disagree": 0}, "on_each_pair's_order": {"agree": 1, "disagree": 0}, "mean_difference": -0.14, "mean_absolute_difference_as_percent_of_the_mean_size": 10.3, "mean_absolute_difference_in_changes_between_members_as_percent_of_their_mean_size": 1.5}, "ωB97M-V against r²SCAN+rVV10": {"on_each_member's_sign": {"agree": 2, "disagree": 0}, "on_each_pair's_order": {"agree": 1, "disagree": 0}, "mean_difference": 0.425, "mean_absolute_difference_as_percent_of_the_mean_size": 31.1, "mean_absolute_difference_in_changes_between_members_as_percent_of_their_mean_size": 50.4}, "RPBE against r²SCAN+rVV10": {"on_each_member's_sign": {"agree": 2, "disagree": 0}, "on_each_pair's_order": {"agree": 1, "disagree": 0}, "mean_difference": -0.02, "mean_absolute_difference_as_percent_of_the_mean_size": 4.4, "mean_absolute_difference_in_changes_between_members_as_percent_of_their_mean_size": 8.8}}}, {"quantity": "the largest rise on the whole way from the reactants to the products, any desorption included, in eV", "methods_and_checks": ["Plane-wave PAW DFT on slabs in the DFT code, with no zero-point terms. A learned potential proposed the structures, r²SCAN+rVV10 converged them, and any other method is a single point on those. This sort of step hasn't been checked against measurements. Where 17 of our saddles' energies from the gas were set against experiments, mostly for small molecules on silicon and metals, r²SCAN+rVV10 was off by 0.38 eV on average (70% of their mean size), and too low in 16. On the same structures the error was 0.30 eV (55%) in rev-vdW-DF2, 0.28 eV (51%) in RPBE. RPBE has no dispersion term, so can put a state that dispersion binds, as it does a large adsorbed molecule, far too high. The methods' agreement is therefore also counted without it. A value “on a cluster” is a hybrid's on the slab, corrected to the named method on a cluster that is cut from it, and so isn't independent of that hybrid's."], "members": [{"member": "H₂O₂", "r²SCAN+rVV10": 0.68, "HSE06-D3(BJ)": 1.11, "rev-vdW-DF2": 0.55, "RPBE": 0.72, "ωB97M-V": 1.45}, {"member": "N₂O", "r²SCAN+rVV10": 2.05, "CCSD(T) on a cluster": 2.17, "HSE06-D3(BJ)": 2.2, "rev-vdW-DF2": 1.9, "RPBE": 2.03, "ωB97M-V": 2.13}], "agreement": {"margin": 0.03, "all methods but RPBE and CCSD(T) on a cluster": {"on_each_member's_sign": {"agree": 2, "disagree": 0}, "on_each_pair's_order": {"agree": 1, "disagree": 0}}, "all methods": {"on_each_member's_sign": {"agree": 2, "disagree": 0}, "on_each_pair's_order": {"agree": 1, "disagree": 0}}, "HSE06-D3(BJ) against r²SCAN+rVV10": {"on_each_member's_sign": {"agree": 2, "disagree": 0}, "on_each_pair's_order": {"agree": 1, "disagree": 0}, "mean_difference": 0.29, "mean_absolute_difference_as_percent_of_the_mean_size": 21.2, "mean_absolute_difference_in_changes_between_members_as_percent_of_their_mean_size": 20.4}, "rev-vdW-DF2 against r²SCAN+rVV10": {"on_each_member's_sign": {"agree": 2, "disagree": 0}, "on_each_pair's_order": {"agree": 1, "disagree": 0}, "mean_difference": -0.14, "mean_absolute_difference_as_percent_of_the_mean_size": 10.3, "mean_absolute_difference_in_changes_between_members_as_percent_of_their_mean_size": 1.5}, "ωB97M-V against r²SCAN+rVV10": {"on_each_member's_sign": {"agree": 2, "disagree": 0}, "on_each_pair's_order": {"agree": 1, "disagree": 0}, "mean_difference": 0.425, "mean_absolute_difference_as_percent_of_the_mean_size": 31.1, "mean_absolute_difference_in_changes_between_members_as_percent_of_their_mean_size": 50.4}, "RPBE against r²SCAN+rVV10": {"on_each_member's_sign": {"agree": 2, "disagree": 0}, "on_each_pair's_order": {"agree": 1, "disagree": 0}, "mean_difference": 0.01, "mean_absolute_difference_as_percent_of_the_mean_size": 2.2, "mean_absolute_difference_in_changes_between_members_as_percent_of_their_mean_size": 4.4}}}, {"quantity": "the saddle's energy from the gas, in eV", "methods_and_checks": ["Plane-wave PAW DFT on slabs in the DFT code, with no zero-point terms. A learned potential proposed the structures, r²SCAN+rVV10 converged them, and any other method is a single point on those. This sort of step hasn't been checked against measurements. Where 17 of our saddles' energies from the gas were set against experiments, mostly for small molecules on silicon and metals, r²SCAN+rVV10 was off by 0.38 eV on average (70% of their mean size), and too low in 16. On the same structures the error was 0.30 eV (55%) in rev-vdW-DF2, 0.28 eV (51%) in RPBE. RPBE has no dispersion term, so can put a state that dispersion binds, as it does a large adsorbed molecule, far too high. The methods' agreement is therefore also counted without it. A value “on a cluster” is a hybrid's on the slab, corrected to the named method on a cluster that is cut from it, and so isn't independent of that hybrid's."], "members": [{"member": "H₂O₂", "r²SCAN+rVV10": -0.03, "HSE06-D3(BJ)": 0.46, "rev-vdW-DF2": -0.1, "RPBE": 0.47, "ωB97M-V": 0.79}, {"member": "N₂O", "r²SCAN+rVV10": 1.76, "CCSD(T) on a cluster": 1.87, "HSE06-D3(BJ)": 1.92, "rev-vdW-DF2": 1.65, "RPBE": 2.03, "ωB97M-V": 1.84}], "agreement": {"margin": 0.03, "all methods but RPBE and CCSD(T) on a cluster": {"on_each_member's_sign": {"agree": 1, "disagree": 1}, "on_each_pair's_order": {"agree": 1, "disagree": 0}}, "all methods": {"on_each_member's_sign": {"agree": 1, "disagree": 1}, "on_each_pair's_order": {"agree": 1, "disagree": 0}}, "HSE06-D3(BJ) against r²SCAN+rVV10": {"on_each_member's_sign": {"agree": 1, "disagree": 0, "too_close_to_tell": 1}, "on_each_pair's_order": {"agree": 1, "disagree": 0}, "mean_difference": 0.325, "mean_absolute_difference_as_percent_of_the_mean_size": 36.3, "mean_absolute_difference_in_changes_between_members_as_percent_of_their_mean_size": 18.4}, "rev-vdW-DF2 against r²SCAN+rVV10": {"on_each_member's_sign": {"agree": 1, "disagree": 0, "too_close_to_tell": 1}, "on_each_pair's_order": {"agree": 1, "disagree": 0}, "mean_difference": -0.09, "mean_absolute_difference_as_percent_of_the_mean_size": 10.1, "mean_absolute_difference_in_changes_between_members_as_percent_of_their_mean_size": 2.2}, "ωB97M-V against r²SCAN+rVV10": {"on_each_member's_sign": {"agree": 1, "disagree": 0, "too_close_to_tell": 1}, "on_each_pair's_order": {"agree": 1, "disagree": 0}, "mean_difference": 0.45, "mean_absolute_difference_as_percent_of_the_mean_size": 50.3, "mean_absolute_difference_in_changes_between_members_as_percent_of_their_mean_size": 41.3}, "RPBE against r²SCAN+rVV10": {"on_each_member's_sign": {"agree": 1, "disagree": 0, "too_close_to_tell": 1}, "on_each_pair's_order": {"agree": 1, "disagree": 0}, "mean_difference": 0.385, "mean_absolute_difference_as_percent_of_the_mean_size": 43.0, "mean_absolute_difference_in_changes_between_members_as_percent_of_their_mean_size": 12.8}}}, {"quantity": "the adsorption energy, in eV", "methods_and_checks": ["Plane-wave PAW DFT on slabs in the DFT code, with no zero-point terms. A learned potential proposed the structures, r²SCAN+rVV10 converged them, and any other method is a single point on those. This sort of step hasn't been checked against measurements. Where 17 of our saddles' energies from the gas were set against experiments, mostly for small molecules on silicon and metals, r²SCAN+rVV10 was off by 0.38 eV on average (70% of their mean size), and too low in 16. On the same structures the error was 0.30 eV (55%) in rev-vdW-DF2, 0.28 eV (51%) in RPBE. RPBE has no dispersion term, so can put a state that dispersion binds, as it does a large adsorbed molecule, far too high. The methods' agreement is therefore also counted without it. A value “on a cluster” is a hybrid's on the slab, corrected to the named method on a cluster that is cut from it, and so isn't independent of that hybrid's."], "members": [{"member": "H₂O₂", "r²SCAN+rVV10": -0.7, "CCSD(T) on a cluster": -0.66, "HSE06-D3(BJ)": -0.65, "rev-vdW-DF2": -0.65, "RPBE": -0.25, "ωB97M-V": -0.66}, {"member": "N₂O", "r²SCAN+rVV10": -0.3, "CCSD(T) on a cluster": -0.3, "HSE06-D3(BJ)": -0.28, "rev-vdW-DF2": -0.24, "RPBE": 0.06, "ωB97M-V": -0.29}], "agreement": {"margin": 0.03, "all methods but CCSD(T) on a cluster and RPBE": {"on_each_member's_sign": {"agree": 2, "disagree": 0}, "on_each_pair's_order": {"agree": 1, "disagree": 0}}, "all methods": {"on_each_member's_sign": {"agree": 1, "disagree": 1}, "on_each_pair's_order": {"agree": 1, "disagree": 0}}, "HSE06-D3(BJ) against r²SCAN+rVV10": {"on_each_member's_sign": {"agree": 2, "disagree": 0}, "on_each_pair's_order": {"agree": 1, "disagree": 0}, "mean_difference": 0.035, "mean_absolute_difference_as_percent_of_the_mean_size": 7.0, "mean_absolute_difference_in_changes_between_members_as_percent_of_their_mean_size": 7.5}, "rev-vdW-DF2 against r²SCAN+rVV10": {"on_each_member's_sign": {"agree": 2, "disagree": 0}, "on_each_pair's_order": {"agree": 1, "disagree": 0}, "mean_difference": 0.055, "mean_absolute_difference_as_percent_of_the_mean_size": 11.0, "mean_absolute_difference_in_changes_between_members_as_percent_of_their_mean_size": 2.5}, "ωB97M-V against r²SCAN+rVV10": {"on_each_member's_sign": {"agree": 2, "disagree": 0}, "on_each_pair's_order": {"agree": 1, "disagree": 0}, "mean_difference": 0.025, "mean_absolute_difference_as_percent_of_the_mean_size": 5.0, "mean_absolute_difference_in_changes_between_members_as_percent_of_their_mean_size": 7.5}, "CCSD(T) on a cluster against r²SCAN+rVV10": {"on_each_member's_sign": {"agree": 2, "disagree": 0}, "on_each_pair's_order": {"agree": 1, "disagree": 0}, "mean_difference": 0.02, "mean_absolute_difference_as_percent_of_the_mean_size": 4.0, "mean_absolute_difference_in_changes_between_members_as_percent_of_their_mean_size": 10.0}, "RPBE against r²SCAN+rVV10": {"on_each_member's_sign": {"agree": 1, "disagree": 1}, "on_each_pair's_order": {"agree": 1, "disagree": 0}, "mean_difference": 0.405, "mean_absolute_difference_as_percent_of_the_mean_size": 81.0, "mean_absolute_difference_in_changes_between_members_as_percent_of_their_mean_size": 22.5}}}, {"quantity": "the reaction energy, in eV", "methods_and_checks": ["Plane-wave PAW DFT on slabs in the DFT code, with no zero-point terms. A learned potential proposed the structures, r²SCAN+rVV10 converged them, and any other method is a single point on those. This sort of step hasn't been checked against measurements. Where 17 of our saddles' energies from the gas were set against experiments, mostly for small molecules on silicon and metals, r²SCAN+rVV10 was off by 0.38 eV on average (70% of their mean size), and too low in 16. On the same structures the error was 0.30 eV (55%) in rev-vdW-DF2, 0.28 eV (51%) in RPBE. RPBE has no dispersion term, so can put a state that dispersion binds, as it does a large adsorbed molecule, far too high. The methods' agreement is therefore also counted without it. A value “on a cluster” is a hybrid's on the slab, corrected to the named method on a cluster that is cut from it, and so isn't independent of that hybrid's."], "members": [{"member": "H₂O₂", "r²SCAN+rVV10": -5.05, "CCSD(T) on a cluster": -5.12, "HSE06-D3(BJ)": -5.02, "rev-vdW-DF2": -4.78, "RPBE": -4.54, "ωB97M-V": -5.07}, {"member": "N₂O", "r²SCAN+rVV10": -4.32, "HSE06-D3(BJ)": -4.4, "rev-vdW-DF2": -4.04, "RPBE": -3.8, "ωB97M-V": -4.9}], "agreement": {"margin": 0.03, "all methods but CCSD(T) on a cluster and RPBE": {"on_each_member's_sign": {"agree": 2, "disagree": 0}, "on_each_pair's_order": {"agree": 1, "disagree": 0}}, "all methods": {"on_each_member's_sign": {"agree": 2, "disagree": 0}, "on_each_pair's_order": {"agree": 1, "disagree": 0}}, "HSE06-D3(BJ) against r²SCAN+rVV10": {"on_each_member's_sign": {"agree": 2, "disagree": 0}, "on_each_pair's_order": {"agree": 1, "disagree": 0}, "mean_difference": -0.025, "mean_absolute_difference_as_percent_of_the_mean_size": 1.2, "mean_absolute_difference_in_changes_between_members_as_percent_of_their_mean_size": 15.1}, "rev-vdW-DF2 against r²SCAN+rVV10": {"on_each_member's_sign": {"agree": 2, "disagree": 0}, "on_each_pair's_order": {"agree": 1, "disagree": 0}, "mean_difference": 0.275, "mean_absolute_difference_as_percent_of_the_mean_size": 5.9, "mean_absolute_difference_in_changes_between_members_as_percent_of_their_mean_size": 1.4}, "ωB97M-V against r²SCAN+rVV10": {"on_each_member's_sign": {"agree": 2, "disagree": 0}, "on_each_pair's_order": {"agree": 1, "disagree": 0}, "mean_difference": -0.3, "mean_absolute_difference_as_percent_of_the_mean_size": 6.4, "mean_absolute_difference_in_changes_between_members_as_percent_of_their_mean_size": 76.7}, "RPBE against r²SCAN+rVV10": {"on_each_member's_sign": {"agree": 2, "disagree": 0}, "on_each_pair's_order": {"agree": 1, "disagree": 0}, "mean_difference": 0.515, "mean_absolute_difference_as_percent_of_the_mean_size": 11.0, "mean_absolute_difference_in_changes_between_members_as_percent_of_their_mean_size": 1.4}}}]}